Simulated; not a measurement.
{"formula": "ScGe2", "space_group": "Cmcm", "property": "dilute substitutional solute", "of": {"solute": "Ga"}, "method": {"name": "r²SCAN supercell, relaxed in a fixed cell and corrected for its strain", "program": "dft", "known_error": "In pure non-magnetic metals, plain r²SCAN missed 22 measured heats of solution by 0.13 eV on average and up to 0.5, 32 changes of volume by 0.6 Å³ and up to 3.8, with transition metals' the worst, and 18 bindings with a vacancy by 0.07 eV and up to 0.2, and all three heats at saturation were 0.3 to 0.7 eV too high; no compound was checked."}, "notes": ["One atom of Ga took the place of one of Ge or Sc in a supercell of 54 atoms that repeats every 9.5 Å, and the atoms were relaxed in the fixed cell. Each of three unlike sites was calculated.", "An element's sites are numbered in the order in which the structure lists them."], "structure": {"cell": {"a": 3.862, "b": 15.099, "c": 3.786}, "sites": [["Sc", "4c", 0, 0.103, 0.25], ["Ge", "4c", 0, 0.4444, 0.25], ["Ge", "4c", 0, 0.7482, 0.25]], "relaxed_in": "r²SCAN", "starting_structure": "a calculated one from the Materials Project"}, "values": {"replaces": "Ge", "site": ["Ge", "4c", 0, 0.7482, 0.25], "heat_of_solution_from_its_element_eV": 0.02, "chemical_potential_of_the_replaced_atom_for_that_heat_from_its_element_eV": 0.0, "heat_of_solution_at_saturation_eV": 0.11, "change_of_volume_Å3_per_solute_atom": -0.2}, "ground_state": {"method": "r²SCAN", "program": "dft", "energy_above_hull_meV_per_atom": 21, "magnetic_order": "none"}, "notes_on_the_results": {"notes": ["Its heat of solution on Ge2 is 0.02 eV, counted from α-Ga (space group Cmce). By these energies the host lies above a mixture of other phases, and so can't grow in equilibrium. The conditions that those would set stand in for its growth, with a chemical potential, counted from the element at 0 K, of 0.00 eV for Ge. The heat would be 0.24 eV on Ge1 and 2.11 eV on Sc. At saturation the heat on Ge2 is 0.11 eV, with chemical potentials, counted from the elements at 0 K, of −0.09 eV for Ga and 0.00 eV for Ge, in equilibrium with elemental Ge, solid ScGe from the Materials Project and solid ScGa₃ from the Materials Project. The higher the heat at saturation, the less dissolves. The host lies 21 meV per atom above its competing phases of other formulas, and is taken as level with them for the chemical potentials, which is a convention: setting them by the host and some of those phases could move a heat by many times that much.", "With the Ga on Ge2, relaxing moves the nearest atoms: 4 Ge by 0.01 Å inwards; 4 Sc by 0.05 Å outwards. The Ga ends 0.03 Å off the site, and as nearest neighbours has 4 Ge at 2.70 Å and 4 Sc at 2.96 to 3.01 Å. By the cell's stress and the host's bulk modulus, each atom of Ga would hardly change the crystal's volume, by −0.2 Å³. This state has no moments, and no run started with one on the solute.", "On Ge1 the Ga would change the volume by +0.8 Å³, and has 2 Ge at 2.53 Å and 4 Sc at 2.82 Å. On Sc it would change the volume by +5.3 Å³, ends 0.54 Å off the site, and has 8 Ge at 2.71 to 2.94 Å.", "No site between the atoms was calculated. Each cell was relaxed again after the Ga had been pushed 0.3 Å off its place, so that no symmetry could hold it. That gained no more than 0.02 eV. A lower form may still have been missed. Zero-point motion and the entropy of vibrations are left out.", "The remaining notes are on the crystal's structure and ground state.", "An estimate puts this formula's other structure higher. It rests on a stored DFT result in the DFT code's r²SCAN."]}, "run_times": {"this_property": ["Choice of a supercell: 2 s on 16 vCPUs (AMD EPYC).", "r²SCAN single point (6 atoms, 1,296 k-points): 15 s on 4 vCPUs (AMD EPYC).", "r²SCAN single point, 2 runs (6 atoms, 1,296 k-points): 17 to 18 s each on 4 vCPUs (AMD EPYC).", "r²SCAN single point, 6 runs (54 atoms): from 25 s (16 k-points, spin-polarised) to 2.1 min (144 k-points) on 16 vCPUs (AMD EPYC), summing to 7.8 min.", "r²SCAN relaxation in a fixed cell, 9 runs (54 atoms, 16 k-points): from 26 s (4 steps) to 64 s (6 steps) on 16 vCPUs (AMD EPYC), summing to 6.2 min.", "Together these used 3.8 vCPU-hours.", "Its runs, timed or not, include those on the perfect crystal, but not any shared ones behind its elements' energies and its competing phases."]}}